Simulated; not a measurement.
{"property": "XPS core-level shifts at a defect", "host": "orthorhombic Si₂N₂O", "formula": "Si2N2O", "space_group": "Cmc2_1", "defect": "O on a site of N next to a vacancy of Si", "symbol": "O_N–v_Si(-1)", "charge": -1, "series": ["Core-level shifts of the host's atoms around native defects in orthorhombic Si₂N₂O"], "method": "Every value is calculated by DFT, and not measured, in the plane-wave PAW program VASP 6.6.1. The cell has 160 sites, on a lattice from r²SCAN in our DFT code, with one mean-value k-point, a cutoff of 410 eV and the PAW files N, O and Si_GW. The start is the lowest state of this charge in an earlier search of many sites, shapes and spins, in r²SCAN and HSE06. Its relaxation is in the meta-GGA r²SCAN, as a closed shell. That state's bonds, charges and core levels are used to choose at most three atoms, within 5.5 Å of the defect. On that structure, r²SCAN, the screened hybrid HSE06 and the GGA PBEsol give each one's binding energy as the difference of two total energies (ΔSCF), without and with a whole core hole. Its electron leaves the cell, the valence electrons relax, and the atoms and the other core electrons are held. The hole has no spin, and there is no spin–orbit coupling. Such an energy holds a constant of the PAW file, so only its shift is given, from a reference in the same supercell. Our own code aligns each cell with the perfect one by its far atoms' core levels, and takes out the potential of a charged defect's images, as Kumagai and Oba's point charges (Phys. Rev. B 89, 195205) in the crystal's calculated static permittivity. Bader charges are from critic2, with the smooth valence density summed in the whole density's basins, so they can differ from all-electron ones. The warm-ups start from neutral atoms' density, which in a charged cell draws a harmless warning from VASP's mixer (BRMIX).", "definitions": "A positive shift is to a higher binding energy. It's that between two peaks of one sample, with one Fermi level, in the limit of few defects. A defect that moves the Fermi level also moves all the peaks together, which isn't counted. A charged defect's own potential is counted, with no screening by free carriers or by a nearby defect of the other sign. The initial-state part is from the Kohn–Sham core level in the ground state, and the screening part is the rest, which is negative where the electrons screen the hole better than at the reference. The final state is the one that an SCF with a closed shell reached, and there are no satellites, widths or intensities. Few atoms lie beside a dilute defect, so a shift doesn't show that its peak could be seen. A small v is a vacancy.", "lab_check": "This method missed its lab check, whose mark was a mean miss of 25%. On 36 shifts of a host's atom with one or two known bonds changed, r²SCAN's mean miss was 0.63 eV, or 56% of the measured shifts' mean size (59% in HSE06 and 52% in PBEsol). Of the 34 that were measured at 0.3 eV or more, it gave 33 the right sign and 1 almost no shift, but it gave the smaller shift of Si–H in silicon the wrong sign. All are lines of O, C, Si, Ge or As, so no metal's line was checked, and none was measured at a lone defect in a bulk crystal. They are of the same bond at a surface, at an interface or in a film, where its strain, screening and charge differ. Our shift was too large in 13 of the 14 where our defect was charged (mostly O–H), and too small in 15 of the 22 where it was neutral. On 6 shifts between two forms of a guest, mostly in heavily doped or implanted samples, r²SCAN's mean miss was 2.55 eV (89%), with every sign right. Most of that miss is from two shifts in SiO₂ between forms of opposite charge, which it made about 2.5 times too large.", "known_error": "In our tests in r²SCAN, a cell about twice as large moved 35 shifts at 16 charged defects by a mean 0.02 eV (1.5% of their mean size) and at most 0.08, and 12 shifts at 6 neutral ones by a mean 0.04 eV (6%) and at most 0.15, at a deep defect in silicon. A cutoff of 600 eV with harder PAW files for the light elements moved 20 shifts by a mean 0.01 eV (0.7%). Like atoms' core levels in the perfect cells differ by up to 0.04 eV, and mostly by under 0.01, so a shift of under 0.1 eV means little. Searching 61 defects again, with three times the random moves, found a lower state at 7 of their 183 stable charges (4%).", "notes": ["In our tests on a few gas molecules, the frozen core of this PAW file for Si made Si 2p shifts about 10% larger than all-electron ΔSCF's in PySCF with bonds to F or Cl, and about 20% with bonds to O."], "lines": [{"line": "O 1s", "atom": "O2", "which": "part of the defect itself, on no site of O's own or sharing one", "neighbours_in_r²SCAN": "2 Si at 1.62 to 1.63 Å", "Bader_charge_in_r²SCAN_e": -1.62, "against": "the line of O in the perfect crystal", "shift_eV": {"r²SCAN": -0.3, "HSE06": -0.28, "PBEsol": -0.28}, "agreement_between_methods": "The three methods agree on the sign. They span 0.02 eV, or 7% of their mean size.", "parts_in_r²SCAN_eV": {"initial_state": -0.42, "screening": 0.12}, "alignment_and_images_included_in_r²SCAN_eV": -0.62, "reference_sites_in_r²SCAN": [{"neighbours": "2 Si at 1.63 Å", "Bader_charge_e": -1.64}]}, {"line": "N 1s", "atom": "N3", "which": "the N whose bonds the defect changes most, or one of several such, which is on or near a site of its own, 1.2 Å from the nearest part of the defect", "neighbours_in_r²SCAN": "1 N at 1.57 Å and 2 Si at 1.74 to 1.80 Å", "Bader_charge_in_r²SCAN_e": -1.47, "against": "the line of N in the perfect crystal", "shift_eV": {"r²SCAN": 0.03, "HSE06": 0.08, "PBEsol": 0.06}, "agreement_between_methods": "The three methods agree that it's within 0.1 eV of zero. They span 0.05 eV.", "parts_in_r²SCAN_eV": {"initial_state": 0.38, "screening": -0.35}, "alignment_and_images_included_in_r²SCAN_eV": -0.63, "reference_sites_in_r²SCAN": [{"neighbours": "3 Si at 1.72 to 1.73 Å", "Bader_charge_e": -2.31}]}, {"line": "Si 2p", "atom": "Si6", "which": "the Si whose bonds the defect changes most, or one of several such, which is on or near a site of its own, 1.6 Å from the nearest part of the defect", "neighbours_in_r²SCAN": "2 O at 1.62 Å and 2 N at 1.71 to 1.73 Å", "Bader_charge_in_r²SCAN_e": 3.16, "against": "the line of Si in the perfect crystal", "shift_eV": {"r²SCAN": -0.2, "HSE06": -0.21, "PBEsol": -0.22}, "agreement_between_methods": "The three methods agree on the sign. They span 0.02 eV, or 10% of their mean size.", "parts_in_r²SCAN_eV": {"initial_state": -0.35, "screening": 0.15}, "alignment_and_images_included_in_r²SCAN_eV": -0.6, "reference_sites_in_r²SCAN": [{"neighbours": "1 O at 1.63 Å and 3 N at 1.72 to 1.73 Å", "Bader_charge_e": 3.13}]}], "structure_in_r²SCAN": {"shape": "One Si lies between the sites, with 2 O at 1.66 to 1.79 Å and 3 N at 1.80 to 2.03 Å. One O lies on a 3-fold site of N, with 2 Si at 1.62 to 1.63 Å. A 4-fold site of Si is empty, 1.41 Å from the Si and 4.54 Å from the O. A 4-fold site of Si is empty, 1.81 Å from the Si and 1.88 Å from the O. The two empty sites are 2.94 Å apart. Those two atoms are 3.63 Å apart. Of the host's other atoms, these have drawn together: N–N from 2.79 to 1.57 Å.", "largest_force_eV_per_Å": 0.03, "triplet_above_the_closed_shell_at_this_structure_and_k_point_eV": 3.09, "nearest_and_most_shifted_atoms": {"columns": "atom, x, y and z (Å from the defect's middle), Bader charge (e), and initial-state shift (eV; N 1s, O 1s and Si 2p) from its own site in the perfect crystal, or for one of the defect's own atoms from its reference", "rows": ["Si1 0.565 -0.950 -0.432 +3.13 -0.17", "O2 -0.883 1.757 1.509 -1.62 -0.42", "N3 -0.251 -0.087 -1.787 -1.47 +0.38", "O4 1.541 0.345 0.337 -1.61 -1.55", "N5 -0.273 -0.806 -3.188 -1.55 +0.52", "Si6 -1.168 1.536 3.092 +3.16 -0.35", "Si7 -1.131 3.125 0.656 +3.15 -0.22", "O8 1.847 -1.672 -1.210 -1.62 -1.14", "N9 -0.675 -2.493 -0.862 -2.26 -1.87", "N10 -0.144 -1.258 1.245 -2.27 -1.11", "Si11 -1.216 -2.465 0.710 +3.11 -1.60", "O12 -2.711 3.481 0.827 -1.64 -0.38", "O13 -2.738 1.194 3.328 -1.64 -0.37", "N14 -0.769 3.032 3.869 -2.31 -0.39", "N15 -0.213 4.378 1.431 -2.31 -0.30", "Si16 -1.086 -2.193 -3.958 +3.10 -0.13", "Si17 -1.050 -3.905 -1.677 +3.12 -1.05", "N18 3.782 0.240 -1.032 -2.31 -0.88", "N19 -0.834 1.765 -3.521 -2.32 -0.89"]}, "primitive_cell_Å": ["0.0000 0.0000 4.8559", "4.4423 2.7505 0.0000", "-4.4423 2.7505 0.0000"], "supercell_matrix": [[-2, 2, 1], [-2, -2, -1], [0, -2, 1]], "nearest_image_Å": 13.5}, "run_times": ["r²SCAN relaxation in VASP, with core levels and a triplet's single point (159 atoms): 898 s on 16 vCPUs (AMD EPYC).", "r²SCAN relaxation of the perfect cell in VASP, with core levels (160 atoms): 292 s on 16 vCPUs (AMD EPYC).", "r²SCAN single point in VASP, and its Bader charges in critic2, 2 runs (159 to 160 atoms): 186 to 393 s each on 16 vCPUs (AMD EPYC, Intel Xeon).", "r²SCAN single points without a core hole and with each, in VASP, from a semilocal warm-up, 4 runs (159 to 160 atoms): 330 to 799 s each on 16 vCPUs (AMD EPYC).", "HSE06 single point without a core hole, in VASP, from a semilocal warm-up, 2 runs (159 to 160 atoms): 838 to 1,130 s each on 16 vCPUs (AMD EPYC).", "HSE06 single point with a core hole, in VASP, from a semilocal warm-up, 6 runs (159 to 160 atoms): 564 to 926 s each on 16 vCPUs (AMD EPYC, Intel Xeon).", "PBEsol single points without a core hole and with each, in VASP, from a semilocal warm-up, 4 runs (159 to 160 atoms): 149 to 344 s each on 16 vCPUs (AMD EPYC).", "PBEsol single point without a core hole, in VASP, from a semilocal warm-up (160 atoms): 70 s on 16 vCPUs (AMD EPYC)."]}